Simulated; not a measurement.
{"formula": "Y2Ga5", "space_group": "C2/m", "property": "electric field gradients and quadrupole couplings", "method": {"name": "r²SCAN", "program": "dft", "known_error": "In our tests on 74 crystals, 83 quadrupole couplings of various elements lay typically 10% from the measured ones, and within 25% four times in five, though small ones can be far off."}, "notes": ["The gradients are for atoms at rest. Vzz is the tensor's principal value of largest size. A coupling is the size of eQVzz/h, for the isotope's tabulated quadrupole moment Q (Stone, IAEA, INDC(NDS)-0833, 2021). A site's number counts its element's sites in the structure's order."], "caution": "Some of these results are doubtful; see the notes after them.", "structure": {"cell": {"a": 19.325, "b": 4.106, "c": 7.172, "beta": 98.94}, "sites": [["Y", "4i", 0.0525, 0, 0.2721], ["Y", "4i", 0.1657, 0, 0.8152], ["Ga", "4i", 0.2186, 0, 0.3052], ["Ga", "4i", 0.328, 0, 0.8749], ["Ga", "4i", 0.3354, 0, 0.5175], ["Ga", "4i", 0.4444, 0, 0.0582], ["Ga", "4i", 0.4453, 0, 0.3952]], "relaxed_in": "r²SCAN", "starting_structure": "a guess, made by putting other elements into another crystal's structure, and relaxing or resizing it with learned potentials"}, "values": {"sites": {"Y1": {"Vzz_1e21_V_per_m2": -2.11, "asymmetry": 0.13}, "Y2": {"Vzz_1e21_V_per_m2": 1.88, "asymmetry": 0.69}, "Ga1": {"Vzz_1e21_V_per_m2": -4.25, "asymmetry": 0.79, "Vzz_axis": "at 16° to its shortest bond (to Ga)", "isotope": "69Ga", "quadrupole_coupling_size_MHz": 17.6, "highest_NQR_line_MHz": 9.67}, "Ga2": {"Vzz_1e21_V_per_m2": -3.06, "asymmetry": 0.39, "Vzz_axis": "at 22° to its shortest bond (to Ga)", "isotope": "69Ga", "quadrupole_coupling_size_MHz": 12.7, "highest_NQR_line_MHz": 6.49}, "Ga3": {"Vzz_1e21_V_per_m2": -2.89, "asymmetry": 0.37, "Vzz_axis": "towards a neighbouring Ga", "isotope": "69Ga", "quadrupole_coupling_size_MHz": 12.0, "highest_NQR_line_MHz": 6.12}, "Ga4": {"Vzz_1e21_V_per_m2": 0.48, "asymmetry": 0.86, "Vzz_axis": "towards a neighbouring Ga", "isotope": "69Ga", "quadrupole_coupling_size_MHz": 1.99, "highest_NQR_line_MHz": 1.11}, "Ga5": {"Vzz_1e21_V_per_m2": -0.73, "asymmetry": 0.11, "Vzz_axis": "at 18° to its shortest bond (to Ga)", "isotope": "69Ga", "quadrupole_coupling_size_MHz": 3.03, "highest_NQR_line_MHz": 1.52}}}, "ground_state": {"method": "r²SCAN", "program": "dft", "energy_above_hull_meV_per_atom": 0, "magnetic_order": "none"}, "notes_on_the_results": {"notes": ["At Ga4, a coarser mesh of k-points changes the gradient by 8%.", "By Löwdin's projections, Ga1's p orbital along the axis of Vzz holds 0.78 electrons, and the two across it 0.70 each on average; Ga2's p orbital along the axis of Vzz holds 0.84 electrons, and the two across it 0.77 each on average; Ga3's p orbital along the axis of Vzz holds 0.79 electrons, and the two across it 0.73 each on average. These counts move charge from anions to cations, so they compare only between sites with like neighbours, and to about 0.03 electron. In our tests an imbalance of under 0.2 electron followed the gradient poorly.", "At Y1 and Y2, a coarser mesh of k-points may change the gradient by up to a quarter, or by 0.04 × 10²¹ V/m² where it is small.", "Where the asymmetry is near 1, Vzz's sign and axis say little."]}, "run_times": {"this_property": ["r²SCAN single point with electric field gradients, 2 runs (14 atoms): 15 s (360 k-points) and 30 s (756 k-points) on 16 vCPUs (AMD EPYC).", "r²SCAN single point (14 atoms, 360 k-points): 24 s on 16 vCPUs (AMD EPYC).", "Together these used 18 vCPU-minutes."]}}